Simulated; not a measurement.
{"formula": "NbO2", "space_group": "C2", "property": "relaxed structure and formation energy", "method": {"name": "r²SCAN", "program": "dft", "known_error": "On oxides and halides in our tests, it missed measured formation enthalpies by 0.07 eV per atom and volumes by 1% on average. Its competing phases and elements may have used any of our builds. Put on one zero, their energies agreed within 0.13 meV per atom in nine of ten, but about one magnetic run in fifty ended in another state."}, "notes": ["A learned potential took the relaxation's first steps, and DFT finished it. No distortion of lower symmetry was looked for, except any that an order of spins or orbitals brings, so the crystal may be unstable against one.", "The hull is built from a list of measured and predicted phases of these elements, in the same method. Most of those were relaxed by a learned potential and then loosely by DFT, which in a few left the potential's cell as it was.", "In our tests the cohesive energies of 22 transition metals missed by 0.4 eV per atom on average, and a compound carries its elements' errors in proportion.", "The states at the Fermi level are averaged over about 0.1 eV.", "A label such as Nb1 counts that element's sites, in the structure's order.", "The formation energy is relative to bcc Nb and O₂ molecules."], "structure": {"cell": {"a": 9.511, "b": 3.938, "c": 6.744, "beta": 113.32}, "sites": [["Nb", "2a", 0, 0, 0], ["Nb", "4c", 0.1504, 0.2197, 0.5825], ["O", "4c", 0.0099, 0.2151, 0.7488], ["O", "4c", 0.168, 0.732, 0.1121], ["O", "4c", 0.173, 0.7206, 0.555]], "relaxed_in": "r²SCAN", "before_relaxation": {"source": "a calculated one from the Alexandria database", "space_group": "C2", "cell": {"a": 9.642, "b": 4.007, "c": 6.812, "beta": 113.08}, "sites": [["Nb", "2a", 0, 0, 0], ["Nb", "4c", 0.1512, 0.2209, 0.5807], ["O", "4c", 0.011, 0.2156, 0.7482], ["O", "4c", 0.1688, 0.7357, 0.1158], ["O", "4c", 0.1719, 0.7222, 0.557]]}}, "values": {"formation_energy_eV_per_atom": -2.691, "energy_above_hull_meV_per_atom": 102, "cohesive_energy_eV_per_atom": 6.73, "band_gap_eV": 0.0, "states_at_fermi_level_per_eV_per_atom": 0.12, "unenhanced_sommerfeld_coefficient_mJ_per_K2_per_mol_of_atoms": 0.28, "density_g_per_cm3": 5.36, "volume_Å3_per_atom": 12.89, "magnetic_order": "none", "dimensions_of_bonding": 3, "is_polar": true, "nearest_neighbours_Å": {"Nb–O": 1.81}, "neighbours": {"Nb1": "4 O (2 at 1.81 and 2 at 1.93 Å) [NbO₄ tetrahedron, angles 103 to 128°]", "Nb2": "6 O at 1.99 to 2.22 Å and 1 Nb at 2.63 Å [NbO₆ octahedron, uneven bonds, angles 80 to 103°]", "O1": "3 Nb (1 at 1.93, 1 at 2.06 and 1 at 2.15 Å)", "O2": "2 Nb at 1.81 and 2.10 Å (132° apart)", "O3": "3 Nb (1 at 1.99, 1 at 2.00 and 1 at 2.22 Å)"}, "lowest_mixture_of_other_formulas": [{"formula": "Nb12O29", "space_group": "C2/m", "share_of_atoms": 0.621, "formation_energy_eV_per_atom": -2.881, "structure_is_from": "the Materials Project"}, {"formula": "Nb2O3", "space_group": "R-3", "share_of_atoms": 0.379, "formation_energy_eV_per_atom": -2.586, "structure_is_by_analogy": true}], "energy_above_that_mixture_meV_per_atom": 79}, "measured": ["Measured on NbO2 (I41/a): band gap 0.88 eV.", "Measured on NbO2 (tetragonal, I41/a): cohesive energy 6.9272 eV per atom (0 K).", "Measured on NbO2 (tetragonal, I41/a): density 5.9 g/cm³ (theoretical density).", "Measured on NbO2 (tetragonal, I41/a): density 5.951 g/cm³ (298 K, X-ray density).", "Measured on NbO2 (I41/a): density 5.9 g/cm³ (single crystal, 293 K).", "Measured on NbO2 (tetragonal, I41/a): formation enthalpy -807 kJ/mol (298 K).", "Measured on NbO2 (I41/a): formation enthalpy -796.2 kJ/mol (298 K).", "Measured on NbO2 (I41/a): formation enthalpy -796 kJ/mol (298 K, thermochemical tables).", "Measured on NbO2 (I41/a): volume 11.59 Å³/atom (diffraction).", "Measured on NbO2 (I41/a): volume 11.71 Å³/atom (diffraction)."], "notes_on_the_results": {"notes": ["Through its 4 O, Nb1 shares corners with 6 Nb (Nb–O–Nb 131 to 139°). Through its 6 O, Nb2 shares edges with 3 Nb, and corners with 5 Nb (Nb–O–Nb 131 to 161°).", "The crystal lies 102 meV per atom above another structure of this formula, one from the Materials Project in space group I4_1/a. That structure has a formation energy of −2.793 eV per atom and 11.7 Å³ per atom, and is listed with 24 atoms in its primitive cell. On its own mesh of k-points, that structure's gap is 0.5 eV in r²SCAN (a full calculation, which looks between those k-points, may find it up to 1 eV narrower, or closed).", "No lower state came from starting with parallel or opposed spins."]}, "run_times": {"relaxation_and_ground_state": ["The learned potential PET-MAD, first guess at the structure, which DFT may not use (9 atoms): 16 s on 4 vCPUs (AMD EPYC).", "r²SCAN single point, 8 runs (9 atoms): from 9 s (180 k-points, light settings) to 17 s (180 k-points, spin-polarised, light settings) on 4 vCPUs (AMD EPYC), summing to 1.7 min.", "r²SCAN single point, 7 runs: from 9 s (18 atoms, 90 k-points, spin-polarised, light settings) to 25 s (18 atoms, 120 k-points, spin-polarised, light settings) on 16 vCPUs (AMD EPYC), summing to 87 s.", "r²SCAN relaxation (9 atoms, 400 k-points, 9 steps): 16 s on 16 vCPUs (AMD EPYC).", "r²SCAN single point with band energies (9 atoms, 400 k-points, bands at 514 k-points): 14 s on 16 vCPUs (AMD EPYC).", "Together these used 39 vCPU-minutes."]}}